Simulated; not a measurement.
{"material": "amorphous Si₆₆Mg₃₄ oxide", "nominal_atomic_percent": {"Mg": 12.78, "O": 62.41, "Si": 24.81}, "how_its_cells_were_made": "The learned potential PET-MAD-S 1.6 cooled 6 melts of about 101 atoms (starting temperature 3600 to 4200 K) at 79 to 91 K/ps, with its pressure corrected to DFT's, to 45% of their starting temperature, and then to 300 K in a few ps. VASP, in r²SCAN+rVV10 without spin, then relaxed each glass's atoms and volume at 0 K. Springs kept the hot anions from pairing. So fast a quench leaves more disorder than a real glass has, and the composition may really crystallise or unmix.", "cell": "Number 2 of 6. One cell's values scatter about the glass's.", "atoms_in_the_cell": {"Mg": 13, "O": 63, "Si": 25}, "structure": {"method": "A learned potential's quench, last relaxed in r²SCAN+rVV10 by our DFT code.", "cubic_cell_side_angstrom": 11.014, "positions_angstrom": {"Mg": [[4.09, 3.69, 6.35], [5.37, 4.98, 3.4], [10.8, 2.01, 2.46], [2.36, 6.32, 1.29], [9.97, 10.2, 3.02], [1.82, 10.87, 2.65], [10.34, 7.17, 1.05], [8.93, 1.48, 5.11], [8.11, 1.46, 1.67], [7.12, 1.73, 7.43], [5.14, 10.4, 2.99], [0.97, 3.17, 4.8], [7.44, 4.88, 1.26]], "O": [[3.52, 5.73, 3.41], [3.14, 5.38, 10.86], [0.23, 10.92, 1.56], [0.44, 8.73, 8.88], [0.66, 9.87, 3.95], [5.86, 6.04, 1.74], [4.94, 6.11, 8.14], [2.28, 0.49, 6.0], [2.94, 3.15, 4.92], [3.44, 10.22, 1.84], [6.67, 4.14, 7.71], [6.55, 7.76, 10.85], [9.88, 1.89, 0.71], [0.02, 10.77, 7.28], [4.85, 2.09, 7.03], [9.81, 6.14, 3.97], [1.77, 7.49, 4.06], [8.51, 1.39, 8.72], [3.09, 9.39, 4.88], [0.92, 0.84, 10.22], [7.44, 7.18, 3.93], [2.19, 3.06, 10.07], [9.69, 10.59, 10.44], [0.98, 8.53, 6.3], [9.11, 8.55, 2.2], [4.75, 3.81, 9.47], [1.18, 2.05, 7.83], [4.33, 10.55, 7.05], [2.59, 7.35, 8.62], [8.01, 5.47, 5.79], [4.44, 2.88, 2.69], [7.87, 9.68, 4.16], [6.79, 5.33, 10.02], [7.31, 0.42, 10.91], [7.61, 0.28, 6.12], [5.75, 0.75, 8.94], [5.44, 10.11, 4.92], [8.0, 7.24, 8.71], [3.19, 0.91, 8.98], [8.72, 6.3, 0.28], [1.18, 5.17, 4.66], [9.27, 1.01, 3.24], [0.55, 5.92, 2.08], [1.85, 1.84, 2.99], [6.83, 3.06, 1.32], [5.04, 10.04, 10.8], [4.11, 7.89, 0.95], [7.0, 8.74, 6.6], [1.06, 7.37, 0.01], [2.57, 9.33, 10.37], [4.88, 1.58, 0.34], [10.94, 1.75, 5.57], [2.81, 4.73, 8.16], [3.92, 0.76, 4.16], [9.52, 8.66, 7.13], [7.81, 9.8, 8.88], [3.15, 6.24, 6.11], [10.69, 3.69, 3.37], [7.78, 2.84, 5.87], [6.28, 8.7, 2.24], [5.59, 4.43, 5.33], [7.6, 4.73, 3.25], [6.25, 0.86, 2.42]], "Si": [[1.55, 8.88, 4.84], [4.43, 0.86, 7.96], [11.01, 9.17, 7.41], [3.78, 10.72, 5.51], [5.72, 0.46, 10.54], [2.52, 6.15, 4.58], [1.83, 1.72, 9.27], [0.87, 0.97, 6.63], [10.69, 0.58, 0.19], [1.66, 8.13, 9.75], [6.94, 9.98, 5.53], [3.71, 9.43, 0.46], [8.38, 0.11, 9.62], [3.19, 4.28, 9.76], [7.74, 8.49, 3.06], [0.02, 5.25, 3.43], [3.34, 6.24, 7.75], [7.02, 4.22, 6.08], [8.06, 8.62, 7.83], [7.62, 6.74, 10.19], [5.58, 2.14, 1.72], [5.69, 7.52, 1.19], [5.79, 4.88, 8.84], [8.24, 5.81, 4.23], [3.28, 2.19, 3.68]]}}, "density": {"method": "The volume that VASP's r²SCAN+rVV10 gave after the learned potential's quench.", "known_error": "It was 4% from the measured density (root mean square) in 45 oxide glasses and dense films.", "g_per_cm3": 2.52}, "thermal_conductivity": {"method": "Calculated by the harmonic theory of Allen and Feldman, in r²SCAN+rVV10 without spin, by our plane-wave PAW DFT code. That relaxed the cell's atoms again at its volume, to 0.003 eV/Å, and found its force constants by perturbation theory, at 500 eV and Γ. They were interpolated to 4×4×4 wavevectors, with the long-ranged forces of the Born charges. A mode's diffusivity sums its couplings to the others by the heat flux, and we gave that sum's delta function a Gaussian's standard deviation of 1.4 meV, which is four spacings of the lower half of the modes. The modes have Bose–Einstein statistics, and the structure is frozen at every temperature. Anharmonicity, the long free paths of sound waves, any electrons' heat and a film's interfaces are left out.", "known_error": "It usually reads low, and it failed its check on films. For about 55 bulk oxide glasses at room temperature, it gave a median 0.8 of the measured value, and 0.65 to 1.1 for eight in ten. About a quarter of those were measured as diffusivities, which we multiplied by our own heat capacities. For 19 oxide and nitride films the median was 0.8 too, but that range was 0.5 to 1.6, and it predicted the changes between one laboratory's films no better than assuming none. In–Zn and In–Ga–Zn oxides read 0.45 to 0.75, and no oxide of Hf or Zr could be checked. Other temperatures are nearly unchecked, and the cold values can be much lower still, as Si₃N₄'s was at 100 K.", "at_300_k_w_per_m_k": 0.955, "along_x_y_and_z_at_300_k_w_per_m_k": [1.05, 0.816, 1.0], "by_temperature_w_per_m_k": {"100 K": 0.461, "150 K": 0.657, "200 K": 0.792, "250 K": 0.886, "300 K": 0.955, "400 K": 1.05, "500 K": 1.1, "600 K": 1.14}}, "dielectric_response": {"method": "Perturbation theory in r²SCAN+rVV10 by our DFT code, on a shifted 2×2×2 mesh, with the ions' part from the harmonic modes at Γ. One soft mode can dominate that part in a cell.", "known_error": "These weren't themselves checked against measurements. In 356 oxide cells both constants were a median 2% above those of a method in VASP, whose static constant erred by about 25% against measured oxides. That one was 1.6 to 1.8 times too high for five of nine films with much La or Zr, and only 0.4 to 0.6 of the four highest measured constants, those of Nb₂O₅, SrTa₂O₆, LaLuO₃ and a bismuth borate.", "electronic_dielectric_constant": 2.36, "static_dielectric_constant": 5.45, "mean_born_charges_e": {"Mg": 2.0, "O": -1.65, "Si": 3.12}}, "run_times": ["r²SCAN+rVV10 relaxation, perturbation theory with a field and Allen–Feldman sums in our DFT code (101 atoms): 475 s on 16 vCPUs (AMD EPYC)."]}